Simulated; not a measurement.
{"formula": "PdSe2", "space_group": "Pbca", "property": "the gap and the moments in a hybrid functional", "method": {"name": "a hybrid functional, starting from the crystal as relaxed in r²SCAN", "program": "dft", "settings": {"hybrid": "r2SCANh"}, "run_in": "r²SCANh", "as_run": ["The DFT code calculated the crystal as relaxed in r²SCAN, with no atom moved, in r²SCANh, which has 10% exact exchange at every range, with the rest of exchange and correlation from r²SCAN."], "in_general": "Bands and any moments are made self-consistent in the hybrid from the ground state's magnetic order, with atoms held and without spin–orbit coupling. The less a crystal screens, the more exact exchange it needs. In our tests against 125 nonmagnetic solids' measured gaps, HSE06 was mostly nearer where PBE0 gave under 5 eV, which averaged 0.5 too wide. PBE0 was nearer above. Beyond 6.5 eV both fell short. The DFT code gives the levels and the moments, and our own scripts find the band edges among them."}, "notes": ["The DFT code calculated the crystal as relaxed in r²SCAN, with no atom moved, in r²SCANh, which has 10% exact exchange at every range, with the rest of exchange and correlation from r²SCAN."], "structure": {"cell": {"a": 5.763, "b": 5.905, "c": 8.142}, "sites": [["Pd", "4a", 0, 0, 0], ["Se", "8c", 0.1113, 0.119, 0.4111]], "relaxed_in": "r²SCAN", "starting_structure": "a measured one from the Crystallography Open Database"}, "values": {"band_gap_by_r²SCANh_in_eV": 0.9}, "notes_on_the_results": {"notes": ["Band gap (r²SCANh): 0.90 eV, indirect, from Γ to a point near k = (0.35, 0.44, 0.03). The least direct gap is 1.47 eV, at a point near k = (0.29, 0, 0). r²SCAN's own gap is 0.36 eV, and its least direct gap is 0.92 eV. Here k is in the reciprocal axes of the conventional cell."]}, "run_times": {"this_calculation": ["r²SCANh single point, 2 runs (12 atoms, 64 k-points): 1.7 to 2.2 min each on 16 vCPUs.", "r²SCANh single point with band energies (12 atoms, 64 k-points, bands at 5 k-points): 2.8 min on 16 vCPUs (AMD EPYC).", "Together these used 1.8 vCPU-hours."]}}